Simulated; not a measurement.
{"formula": "Yb2Sn2O7", "space_group": "Fd-3m", "property": "dielectric response", "method": {"name": "r²SCAN finite displacements for the vibrations and the Born charges, by forces and Berry phases, and HSE06 perturbation theory for the electronic permittivity, at 0 K, in its magnetic order", "program": "dft", "known_error": "In our tests of this method on magnetic insulators in which HSE06 gave a value, most of them with a U, the electronic permittivity was typically 5% from the measured one (12 crystals, whose mean errors reached 10%), and the static one typically 7% (15, many measured at room temperature, whose mean errors reached 21%)."}, "notes": ["Perturbation theory here doesn't take r²SCAN with spin, so the electronic permittivity is HSE06's, on the same structure.", "The indices and the reflectance, at normal incidence, hold well below the gap and above the vibrations, and the polarisability is by Clausius and Mossotti's relation.", "Tensors have x along a and y in the plane of a and b, and a Born tensor is that of the atom at its site's listed position, with a row for each direction of the field. An element's sites are numbered in the structure's order.", "The listed frequencies are harmonic, at Γ and transverse, with each degenerate set given once. Stability away from Γ wasn't calculated.", "The values leave out spin–orbit coupling.", "The remaining notes are on the crystal's structure and ground state.", "r²SCAN binds trivalent Yb too weakly, by about 0.6 eV for each Yb atom beyond its usual error, and divalent YbCl₂ by 0.4, in our tests against measurement. It also puts Yb's filled 4f levels too high, which narrows the gap of a compound of divalent Yb or closes it.", "Beside the open 4f shell of trivalent Ce, Eu or Yb, the gap in r²SCAN usually opens at the 4f levels, and was 4 to 8 times too narrow in our tests on five oxides.", "With spin–orbit coupling a gap in r²SCAN is usually too narrow, so it needn't be nearer the real one than the gap without.", "r²SCAN can choose the wrong magnetic order, or give one to a crystal that really has none."], "caution": "Some of these results are doubtful; see the notes after them.", "structure": {"origin_choice": 2, "cell": {"a": 10.319}, "sites": [["Yb", "16c", 0, 0, 0], ["Sn", "16d", 0.5, 0.5, 0.5], ["O", "8a", 0.125, 0.125, 0.125], ["O", "48f", 0.4104, 0.125, 0.125]], "relaxed_in": "r²SCAN", "starting_structure": "a calculated one from the Materials Project"}, "values": {"static_permittivity": 15.8, "electronic_permittivity": 3.88, "ionic_permittivity": 12.0, "refractive_index": 1.97, "principal_refractive_indices": [1.971, 1.971, 1.971], "birefringence": 0.0, "reflectance_below_the_gap": 0.107, "electronic_polarisability_Å3_per_formula_unit": 16.1, "static_permittivity_tensor": [[15.8, 0, 0], [0, 15.8, 0], [0, 0, 15.8]], "electronic_permittivity_tensor": [[3.88, 0, 0], [0, 3.88, 0], [0, 0, 3.88]], "born_charges_e": [{"site": "Yb", "mean": 3.63, "tensor": [[3.63, 0.08, 0.08], [0.08, 3.63, 0.08], [0.08, 0.08, 3.63]]}, {"site": "Sn", "mean": 4.13, "tensor": [[4.13, -0.33, -0.33], [-0.33, 4.13, -0.33], [-0.33, -0.33, 4.13]]}, {"site": "O1", "mean": -2.42}, {"site": "O2", "mean": -2.19, "tensor": [[-2.16, 0, 0], [0, -2.2, -0.24], [0, -0.24, -2.2]]}], "infrared_active_frequencies_cm-1": [104, 126, 208, 295, 350, 435, 635], "permittivity_that_each_adds": [2.94, 0.56, 3.6, 0.16, 3.83, 0.42, 0.44], "other_optical_frequencies_cm-1": [70, 98, 165, 166, 214, 237, 275, 305, 319, 344, 395, 412, 455, 488, 515, 574, 725, 757], "highest_polar_longitudinal_frequency_cm-1": 705}, "ground_state": {"method": "r²SCAN", "program": "dft", "energy_above_hull_meV_per_atom": 0, "magnetic_order": "ferromagnetic", "kind_of_order_is_decided_in_this_method": false}, "notes_on_the_results": {"notes": ["Of the 12.0 that the ions add to the mean permittivity, 3.83 comes from the vibration at 350 cm⁻¹ (kinetic energy 75% O and 21% Sn), 3.60 from that at 208 cm⁻¹ (65% Sn and 30% O) and 2.94 from that at 104 cm⁻¹ (46% Sn, 43% Yb and 11% O). The polar vibrations' mean frequency, weighted by what each adds and taken over inverse squares, is 167 cm⁻¹.", "The lowest optical vibration's kinetic energy is 99% Yb, and the highest one's 100% O.", "Where the gap without exact exchange is narrow or closed, as it is here, HSE06's electronic permittivity can be far off.", "The structure's symmetry forbids piezoelectricity.", "For comparison, the crystal was relaxed again and calculated wholly in PBEsol, with a U of 5.4 eV on Yb. Its volume there is 0.5% smaller. Its gap on the k-mesh is then 1.20 eV. That gives a mean electronic permittivity of 4.69 and a static one of 17.9, with the lowest vibration at 68 cm⁻¹. That relaxation, and any run in PBEsol with phonons or Berry phases, count in this record's times, but not in its values.", "The remaining notes are on the crystal's structure and ground state.", "The magnetic order is undecided, since the lowest states are too close to rank with confidence.", "The gap depends on the order: in r²SCAN and on the same k-points, another state, with opposed spins and no net moment, has a gap that is 0.10 eV wider."]}, "run_times": {"this_property": ["r²SCAN finite-difference Γ-point phonons with their ground state (22 atoms, 5×5×5 k-mesh, spin-polarised): 4.5 min on 16 vCPUs (AMD EPYC).", "r²SCAN single point with Berry-phase polarisation (22 atoms, 5×5×5 k-mesh, spin-polarised): 2.6 min on 4 vCPUs (Intel Xeon).", "r²SCAN single point with Berry-phase polarisation, 6 runs (22 atoms, 5×5×5 k-mesh, spin-polarised): 1.9 to 5.3 min each on 16 vCPUs, summing to 18 min.", "HSE06 single point (22 atoms, 3×3×3 k-mesh, spin-polarised): 92 s on 16 vCPUs (AMD EPYC).", "HSE06 DFPT permittivity and Born charges with their ground state (22 atoms, 3×3×3 k-mesh, spin-polarised): 7.4 min on 32 vCPUs (AMD EPYC).", "PBEsol+U single point, 5 runs (22 atoms, spin-polarised): from 12 s (3×3×3 k-mesh, light settings) to 36 s (5×5×5 k-mesh) on 4 vCPUs (AMD EPYC), summing to 1.9 min.", "PBEsol+U search for the lowest filling of the orbitals, 2 runs (22 atoms, 2×2×2 k-mesh, spin-polarised, light settings): 10 s to 2.0 min each on 4 vCPUs (AMD EPYC).", "PBEsol+U relaxation (22 atoms, 4×4×4 k-mesh, spin-polarised, 5 steps): 92 s on 4 vCPUs (AMD EPYC).", "PBEsol+U single point with band energies, 2 runs (22 atoms, 5×5×5 k-mesh, spin-polarised): 26 s (bands at 2 k-points) and 50 s (bands at 20 k-points) on 4 vCPUs (AMD EPYC).", "PBEsol+U DFPT Γ-point phonons, permittivity and Born charges with their ground state (22 atoms, 5×5×5 k-mesh, 6×6×6 k-mesh for the field's response in a reduced basis, spin-polarised): 14 min on 32 vCPUs (Intel Xeon).", "Together these used 19 vCPU-hours."]}}